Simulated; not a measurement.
{"material": "MgAl₂Se₄ on Bi₂Se₃", "family": "stacked monolayers of unlike semiconductors", "design": {"first": "Bi2Se3", "second": "MgAl2Se4"}, "what": "The band offsets of one monolayer on another. The barrier for an electron is the second sheet's conduction edge less the first's, and for a hole the first's valence edge less the second's. Where a sheet's two faces are of different elements, the one named last faces the other sheet. A polar sheet's free structure may be given either way up. No sheet's stability was tested. Structures are Cartesian, in Å.", "method": "The programs are VASP 6.6.1 (our patched build r9) and our DFT code, both without spin polarisation. Each free sheet is relaxed in r²SCAN+rVV10 in VASP, within its structure type, after a rough relaxation in PBEsol. Its band edges against the vacuum are from HSE06 in VASP, plus a shift by spin–orbit coupling. Its r²SCAN edges, which are given for comparison, are also VASP's, without the coupling. For Bi₂Se₃, the spin–orbit shift is the difference between HSE06's bands with and without the coupling, in our DFT code. That sheet's bands are then interpolated onto a finer k-mesh, with the help of r²SCAN's bands with the coupling, also from our DFT code. For MgAl₂Se₄, the spin–orbit shift is from r²SCAN in VASP. A slightly strained common cell gives the spacing, the binding and the dipole that joining makes, which is added to the offsets. The stack is relaxed in r²SCAN+rVV10 in VASP, with no dipole correction, and then in our DFT code, with a dipole correction, to forces of 0.03 eV/Å. Its binding and dipole are from single points in r²SCAN+rVV10 in our DFT code, with a dipole correction and without spin–orbit coupling. The common cell stands for a twisted or incommensurate stack, on which the spacing and binding depend. The sheets' mixing of states and screening of each other are left out, as are excitons, and an alloy is one ordered cell. The check against measurements used only VASP, with spin–orbit shifts from r²SCAN, so the steps in our DFT code are untested against measurement.", "check_against_measurements": {"summary": "No barrier for electrons was scored against a measurement in this family. Five between dichalcogenides of Mo, W or Pt were missed by 0.07 eV on average (Baranowski 2017, Li 2021, Catanzaro 2023, Zhao 2024, Zhang 2025). The one that was found for another sheet, from MoS₂ into BN, is converted from two measurements for holes that disagree (Xing 2020, Huberich 2026), and the calculation is 1.3 eV under their mean. The barrier for holes failed its check, mostly through doubtful measurements that it missed by up to 2.8 eV, as from WSe₂ into SnS₂ (Zribi 2019). It was 0.4 to 0.5 eV too small into BN from three dichalcogenides (Ulstrup 2019, Sushko 2020, Magorrian 2022), and 0.4 too large from MoSe₂ into PbI₂ (Xiao 2020). From WS₂ into GaS it is 0.97 eV, against 0.58 for stoichiometric GaS and 0.92 for a sulphur-poor film (Lu 2021). The least change below is a guess from those misses. No binding energy was checked.", "properties": {"barrier for electrons": {"bar": "unchecked", "least_change_taken_as_resolved": "0.6 eV"}}, "failed": {"barrier for holes": "an error in a change of 1.12 eV, against a bar of 0.35 and 1.07 for predicting no change, mostly through three doubtful measurements among nine"}}, "caution": "Some of these results are doubtful; see the notes after them.", "first": {"name": "Bi2Se3", "formula": "Bi2Se3", "structure_type": "five planes, like Bi₂Te₃", "edges_against_the_facing_vacuum_eV": {"r2SCAN": {"valence": -6.202, "conduction": -4.97}, "HSE06": {"valence": -6.421, "conduction": -4.964}, "HSE06_with_spin_orbit_shift": {"valence": -6.317, "conduction": -5.525}}, "edges_in_this_cell's_zone": ["0.41 Å⁻¹ from Γ", "Γ"], "gap_eV": 0.792, "least_direct_gap_eV": 1.094, "vacuum_rise_from_far_to_facing_side_eV": -0.0, "before_relaxing": {"symbols": ["Se", "Bi", "Se", "Bi", "Se"], "cell": [[4.23, 0.0, 0.0], [-2.115, 3.663287, 0.0], [0.0, 0.0, 19.64]], "positions": [[0.0, 0.0, 7.0], [0.0, 2.442192, 8.41], [2.115, 1.221096, 9.82], [0.0, 0.0, 11.23], [0.0, 2.442192, 12.64]]}, "relaxed": {"symbols": ["Se", "Bi", "Se", "Bi", "Se"], "cell": [[4.131116, 0.0, 0.0], [-2.065558, 3.577652, 0.0], [0.0, 0.0, 21.00581]], "positions": [[0.0, 0.0, 7.0], [0.0, 2.385101, 8.558279], [2.065558, 1.192551, 10.502905], [-0.0, 0.0, 12.447531], [0.0, 2.385101, 14.00581]]}}, "second": {"name": "MgAl2Se4", "formula": "MgAl2Se4", "structure_type": "octahedra between two planes of tetrahedra", "edges_against_the_facing_vacuum_eV": {"r2SCAN": {"valence": -5.153, "conduction": -3.225}, "HSE06": {"valence": -5.462, "conduction": -3.23}, "HSE06_with_spin_orbit_shift": {"valence": -5.329, "conduction": -3.228}}, "edges_in_this_cell's_zone": ["Γ", "Γ"], "gap_eV": 2.101, "least_direct_gap_eV": 2.101, "vacuum_rise_from_far_to_facing_side_eV": 0.0, "before_relaxing": {"symbols": ["Mg", "Se", "Se", "Al", "Al", "Se", "Se"], "cell": [[3.92225, 0.0, 0.0], [-1.961125, 3.396768, 0.0], [0.0, 0.0, 23.64387]], "positions": [[0.0, 0.0, 11.821935], [1.961125, 1.132256, 13.259772], [-0.0, 2.264512, 10.384098], [1.961125, 1.132256, 15.570261], [-0.0, 2.264512, 8.073609], [0.0, 0.0, 16.64387], [0.0, 0.0, 7.0]]}, "relaxed": {"symbols": ["Mg", "Se", "Se", "Al", "Al", "Se", "Se"], "cell": [[3.870182, 0.0, 0.0], [-1.935091, 3.351676, 0.0], [0.0, 0.0, 23.573022]], "positions": [[0.0, 0.0, 11.786511], [1.935091, 1.117225, 13.23052], [0.0, 2.234451, 10.342501], [1.935091, 1.117225, 15.516418], [0.0, 2.234451, 8.056604], [0.0, 0.0, 16.573022], [0.0, 0.0, 7.0]]}}, "alignment": "type III, with the conduction edge of Bi₂Se₃ 0.09 eV below the valence edge of MgAl₂Se₄", "barriers_from_first_into_second_eV": {"electron": 2.193, "hole": -0.884}, "stack": {"principal_strains": [[-0.0124, -0.0124], [0.0129, 0.0129]], "spacing_A": 3.471, "rigid_binding_meV_per_A2": 12.46, "rise_of_second_sheet_by_the_dipole_eV": -0.104, "before_relaxing": {"symbols": ["Se", "Bi", "Se", "Bi", "Se", "Se", "Bi", "Se", "Bi", "Se", "Se", "Bi", "Se", "Bi", "Se", "Se", "Bi", "Se", "Bi", "Se", "Se", "Bi", "Se", "Bi", "Se", "Se", "Bi", "Se", "Bi", "Se", "Se", "Bi", "Se", "Bi", "Se", "Se", "Bi", "Se", "Bi", "Se", "Se", "Bi", "Se", "Bi", "Se", "Se", "Bi", "Se", "Bi", "Se", "Se", "Bi", "Se", "Bi", "Se", "Se", "Bi", "Se", "Bi", "Se", "Mg", "Se", "Se", "Al", "Al", "Se", "Se", "Mg", "Se", "Se", "Al", "Al", "Se", "Se", "Mg", "Se", "Se", "Al", "Al", "Se", "Se", "Mg", "Se", "Se", "Al", "Al", "Se", "Se", "Mg", "Se", "Se", "Al", "Al", "Se", "Se", "Mg", "Se", "Se", "Al", "Al", "Se", "Se", "Mg", "Se", "Se", "Al", "Al", "Se", "Se", "Mg", "Se", "Se", "Al", "Al", "Se", "Se", "Mg", "Se", "Se", "Al", "Al", "Se", "Se", "Mg", "Se", "Se", "Al", "Al", "Se", "Se", "Mg", "Se", "Se", "Al", "Al", "Se", "Se", "Mg", "Se", "Se", "Al", "Al", "Se", "Se", "Mg", "Se", "Se", "Al", "Al", "Se", "Se"], "cell": [[14.133498, 0.0, 0.0], [-7.066749, 12.239967, 0.0], [0.0, 0.0, 33.854832]], "positions": [[-3.533374, 10.199973, 7.0], [-1.177792, 10.199973, 8.558279], [-2.355583, 8.159978, 10.502905], [-3.533374, 10.199973, 12.447531], [-1.177792, 10.199973, 14.00581], [-3.533374, 6.119984, 7.0], [-1.177792, 6.119984, 8.558279], [-2.355583, 4.079989, 10.502905], [-3.533374, 6.119984, 12.447531], [-1.177792, 6.119984, 14.00581], [0.0, 8.159978, 7.0], [2.355583, 8.159978, 8.558279], [1.177792, 6.119984, 10.502905], [0.0, 8.159978, 12.447531], [2.355583, 8.159978, 14.00581], [3.533375, 10.199973, 7.0], [5.888957, 10.199973, 8.558279], [4.711166, 8.159978, 10.502905], [3.533375, 10.199973, 12.447531], [5.888957, 10.199973, 14.00581], [0.0, 4.079989, 7.0], [2.355583, 4.079989, 8.558279], [1.177792, 2.039995, 10.502905], [0.0, 4.079989, 12.447531], [2.355583, 4.079989, 14.00581], [3.533375, 6.119984, 7.0], [5.888957, 6.119984, 8.558279], [4.711166, 4.079989, 10.502905], [3.533375, 6.119984, 12.447531], [5.888957, 6.119984, 14.00581], [7.066749, 8.159978, 7.0], [-4.711166, 8.159978, 8.558279], [8.244541, 6.119984, 10.502905], [7.066749, 8.159978, 12.447531], [-4.711166, 8.159978, 14.00581], [0.0, 0.0, 7.0], [2.355583, 0.0, 8.558279], [-5.888957, 10.199973, 10.502905], [0.0, 0.0, 12.447531], [2.355583, 0.0, 14.00581], [3.533374, 2.039995, 7.0], [5.888957, 2.039995, 8.558279], [4.711166, 0.0, 10.502905], [3.533374, 2.039995, 12.447531], [5.888957, 2.039995, 14.00581], [7.066749, 4.079989, 7.0], [9.422332, 4.079989, 8.558279], [8.244541, 2.039995, 10.502905], [7.066749, 4.079989, 12.447531], [9.422332, 4.079989, 14.00581], [7.066749, 0.0, 7.0], [9.422332, 0.0, 8.558279], [1.177792, 10.199973, 10.502905], [7.066749, 0.0, 12.447531], [9.422332, 0.0, 14.00581], [10.600123, 2.039995, 7.0], [-1.177792, 2.039995, 8.558279], [11.777915, 0.0, 10.502905], [10.600123, 2.039995, 12.447531], [-1.177792, 2.039995, 14.00581], [11.725517, 2.994608, 22.068321], [9.551133, 3.622299, 20.624312], [10.094729, 1.425381, 23.512331], [9.551133, 3.622299, 18.338414], [10.094729, 1.425381, 25.798228], [11.725517, 2.994608, 17.28181], [11.725517, 2.994608, 26.854832], [9.007537, 5.819216, 22.068321], [6.833153, 6.446906, 20.624312], [7.376749, 4.249989, 23.512331], [6.833153, 6.446906, 18.338414], [7.376749, 4.249989, 25.798228], [9.007537, 5.819216, 17.28181], [9.007537, 5.819216, 26.854832], [7.920345, 2.053072, 22.068321], [5.745961, 2.680763, 20.624312], [6.289557, 0.483845, 23.512331], [5.745961, 2.680763, 18.338414], [6.289557, 0.483845, 25.798228], [7.920345, 2.053072, 17.28181], [7.920345, 2.053072, 26.854832], [6.289557, 8.643823, 22.068321], [4.115173, 9.271514, 20.624312], [4.658768, 7.074597, 23.512331], [4.115173, 9.271514, 18.338414], [4.658768, 7.074597, 25.798228], [6.289557, 8.643823, 17.28181], [6.289557, 8.643823, 26.854832], [5.202365, 4.87768, 22.068321], [3.027981, 5.50537, 20.624312], [3.571576, 3.308453, 23.512331], [3.027981, 5.50537, 18.338414], [3.571576, 3.308453, 25.798228], [5.202365, 4.87768, 17.28181], [5.202365, 4.87768, 26.854832], [4.115172, 1.111536, 22.068321], [1.940788, 1.739227, 20.624312], [-4.582365, 11.782276, 23.512331], [1.940788, 1.739227, 18.338414], [-4.582365, 11.782276, 25.798228], [4.115172, 1.111536, 17.28181], [4.115172, 1.111536, 26.854832], [3.571577, 11.468431, 22.068321], [1.397193, 12.096122, 20.624312], [1.940788, 9.899204, 23.512331], [1.397193, 12.096122, 18.338414], [1.940788, 9.899204, 25.798228], [3.571577, 11.468431, 17.28181], [3.571577, 11.468431, 26.854832], [2.484384, 7.702287, 22.068321], [0.31, 8.329978, 20.624312], [0.853596, 6.133061, 23.512331], [0.31, 8.329978, 18.338414], [0.853596, 6.133061, 25.798228], [2.484384, 7.702287, 17.28181], [2.484384, 7.702287, 26.854832], [1.397192, 3.936144, 22.068321], [-0.777192, 4.563835, 20.624312], [-0.233596, 2.366917, 23.512331], [-0.777192, 4.563835, 18.338414], [-0.233596, 2.366917, 25.798228], [1.397192, 3.936144, 17.28181], [1.397192, 3.936144, 26.854832], [0.31, 0.17, 22.068321], [12.269114, 0.797691, 20.624312], [5.745961, 10.84074, 23.512331], [12.269114, 0.797691, 18.338414], [5.745961, 10.84074, 25.798228], [0.31, 0.17, 17.28181], [0.31, 0.17, 26.854832], [-0.233596, 10.526895, 22.068321], [-2.40798, 11.154586, 20.624312], [-1.864384, 8.957668, 23.512331], [-2.40798, 11.154586, 18.338414], [-1.864384, 8.957668, 25.798228], [-0.233596, 10.526895, 17.28181], [-0.233596, 10.526895, 26.854832], [-1.320788, 6.760751, 22.068321], [-3.495172, 7.388442, 20.624312], [11.181921, 5.191525, 23.512331], [-3.495172, 7.388442, 18.338414], [11.181921, 5.191525, 25.798228], [-1.320788, 6.760751, 17.28181], [-1.320788, 6.760751, 26.854832], [-4.038768, 9.585359, 22.068321], [7.920345, 10.21305, 20.624312], [8.463941, 8.016133, 23.512331], [7.920345, 10.21305, 18.338414], [8.463941, 8.016133, 25.798228], [-4.038768, 9.585359, 17.28181], [-4.038768, 9.585359, 26.854832]]}, "relaxed": {"symbols": ["Se", "Bi", "Se", "Bi", "Se", "Se", "Bi", "Se", "Bi", "Se", "Se", "Bi", "Se", "Bi", "Se", "Se", "Bi", "Se", "Bi", "Se", "Se", "Bi", "Se", "Bi", "Se", "Se", "Bi", "Se", "Bi", "Se", "Se", "Bi", "Se", "Bi", "Se", "Se", "Bi", "Se", "Bi", "Se", "Se", "Bi", "Se", "Bi", "Se", "Se", "Bi", "Se", "Bi", "Se", "Se", "Bi", "Se", "Bi", "Se", "Se", "Bi", "Se", "Bi", "Se", "Mg", "Se", "Se", "Al", "Al", "Se", "Se", "Mg", "Se", "Se", "Al", "Al", "Se", "Se", "Mg", "Se", "Se", "Al", "Al", "Se", "Se", "Mg", "Se", "Se", "Al", "Al", "Se", "Se", "Mg", "Se", "Se", "Al", "Al", "Se", "Se", "Mg", "Se", "Se", "Al", "Al", "Se", "Se", "Mg", "Se", "Se", "Al", "Al", "Se", "Se", "Mg", "Se", "Se", "Al", "Al", "Se", "Se", "Mg", "Se", "Se", "Al", "Al", "Se", "Se", "Mg", "Se", "Se", "Al", "Al", "Se", "Se", "Mg", "Se", "Se", "Al", "Al", "Se", "Se", "Mg", "Se", "Se", "Al", "Al", "Se", "Se", "Mg", "Se", "Se", "Al", "Al", "Se", "Se"], "cell": [[14.133498, 0.0, 0.0], [-7.066749, 12.239967, 0.0], [0.0, 0.0, 34.119217]], "positions": [[-3.560105, 10.265696, 7.028083], [-1.212168, 10.275603, 8.614142], [-2.394979, 8.228981, 10.570859], [-3.570376, 10.268136, 12.543152], [-1.2335, 10.260184, 14.109765], [10.572354, 6.183585, 7.035336], [-1.205056, 6.192898, 8.61068], [-2.377222, 4.146863, 10.583437], [10.570304, 6.183267, 12.536363], [-1.191768, 6.17484, 14.088839], [-0.029849, 8.233551, 7.033824], [2.32932, 8.243129, 8.61091], [1.156978, 6.195475, 10.574824], [-0.033948, 8.236681, 12.50751], [2.317043, 8.258279, 14.091557], [3.4941, 10.287567, 7.031768], [5.86475, 10.283986, 8.613958], [4.685892, 8.253277, 10.571865], [3.503073, 10.29188, 12.536386], [5.855987, 10.292773, 14.139077], [-0.01548, 4.158011, 7.031678], [2.333882, 4.152169, 8.612794], [1.163548, 2.106577, 10.559829], [-0.015037, 4.146652, 12.520998], [2.35191, 4.171299, 14.105992], [3.508986, 6.204757, 7.035041], [5.861948, 6.202818, 8.618653], [4.691894, 4.157702, 10.592339], [3.515706, 6.208252, 12.524436], [5.866071, 6.223894, 14.13384], [7.033495, 8.233945, 7.02996], [-4.746269, 8.238025, 8.614911], [8.210387, 6.19817, 10.588157], [7.037396, 8.241813, 12.552661], [9.391448, 8.219237, 14.130108], [-0.024284, 0.080267, 7.024449], [-4.739296, 12.310845, 8.615089], [8.211861, 10.276251, 10.54803], [-0.021982, 0.074995, 12.555191], [-4.7365, 12.309659, 14.138042], [3.519323, 2.119933, 7.033072], [5.86089, 2.114118, 8.622666], [-2.388119, 12.30911, 10.575904], [3.515089, 2.115771, 12.54867], [5.855818, 2.12382, 14.144677], [7.040852, 4.156496, 7.04301], [9.394631, 4.156243, 8.620821], [8.216596, 2.119012, 10.604727], [7.042014, 4.159865, 12.560031], [9.407392, 4.143422, 14.140243], [7.036021, 0.079543, 7.039197], [2.330834, 12.321522, 8.618989], [1.14433, 10.286135, 10.582147], [7.030176, 0.081209, 12.54928], [9.376891, 0.079112, 14.134322], [10.569889, 2.120261, 7.037806], [-1.196506, 2.112385, 8.614837], [11.758205, 0.084801, 10.567156], [10.575042, 2.113607, 12.553659], [-1.181209, 2.106459, 14.129009], [11.73902, 2.946188, 22.336668], [9.564923, 3.577632, 20.909408], [10.113396, 1.375528, 23.755763], [9.560584, 3.57964, 18.619309], [10.113874, 1.37598, 26.045152], [11.733278, 2.955935, 17.591058], [11.743801, 2.94469, 27.081096], [9.01865, 5.770656, 22.334049], [6.842764, 6.392737, 20.908855], [7.394411, 4.198144, 23.755662], [6.845188, 6.390145, 18.618872], [7.393535, 4.198769, 26.045133], [9.022169, 5.781964, 17.585375], [9.021933, 5.769742, 27.080542], [7.940929, 2.003829, 22.332942], [5.765986, 2.623388, 20.908586], [6.309431, 0.436931, 23.757504], [5.76534, 2.620531, 18.618313], [6.308491, 0.431915, 26.046594], [7.943315, 2.001752, 17.575613], [7.939208, 2.002631, 27.079754], [6.307784, 8.591574, 22.332322], [4.134619, 9.220603, 20.920228], [4.682139, 7.019997, 23.759923], [4.145923, 9.214132, 18.631382], [4.676253, 7.023591, 26.048797], [6.310022, 8.582866, 17.576968], [6.306184, 8.59495, 27.080586], [5.220946, 4.819169, 22.337264], [3.043835, 5.44608, 20.93333], [3.589582, 3.252127, 23.758738], [3.042882, 5.436, 18.646021], [3.589619, 3.254628, 26.047629], [5.208512, 4.812091, 17.589456], [5.219835, 4.825033, 27.0813], [4.134741, 1.057572, 22.333639], [1.960044, 1.683084, 20.910457], [-4.566744, 11.732947, 23.753838], [1.952424, 1.678549, 18.620568], [-4.564826, 11.730029, 26.043605], [4.13101, 1.058804, 17.577838], [4.133294, 1.057401, 27.080463], [3.595181, 11.420561, 22.3344], [1.423996, 12.049559, 20.916442], [1.964975, 9.851473, 23.762632], [1.43247, 12.051452, 18.626935], [1.960484, 9.849484, 26.050812], [3.601743, 11.406529, 17.586493], [3.592335, 11.420385, 27.081115], [2.507157, 7.649007, 22.350019], [0.331419, 8.280977, 20.944688], [0.87018, 6.079594, 23.766399], [0.335182, 8.285057, 18.658931], [0.87139, 6.081457, 26.053766], [2.504466, 7.634843, 17.632708], [2.503457, 7.652006, 27.085483], [1.412396, 3.878735, 22.344129], [-0.763537, 4.516946, 20.932827], [-0.220181, 2.31168, 23.757008], [-0.774502, 4.515963, 18.645805], [-0.215341, 2.315647, 26.046021], [1.393637, 3.882518, 17.615023], [1.415643, 3.882287, 27.083676], [0.326394, 0.118306, 22.327866], [12.288808, 0.753307, 20.905122], [5.766939, 10.789167, 23.75343], [12.288254, 0.749046, 18.614678], [5.764483, 10.791109, 26.042857], [0.322107, 0.119833, 17.566851], [0.328498, 0.118659, 27.07923], [-0.210202, 10.481385, 22.344637], [-2.38402, 11.102186, 20.916148], [-1.849556, 8.913685, 23.762682], [-2.382996, 11.111667, 18.627149], [-1.847554, 8.907166, 26.050874], [-0.194846, 10.477881, 17.613437], [-0.214971, 10.476849, 27.083852], [-1.307909, 6.714246, 22.351859], [-3.48415, 7.342342, 20.923251], [-2.940819, 5.141677, 23.760183], [-3.488155, 7.353334, 18.635442], [-2.935509, 5.141737, 26.048741], [-1.304545, 6.727728, 17.635924], [-1.304931, 6.710356, 27.08545], [-4.024898, 9.539374, 22.335062], [7.935506, 10.16248, 20.90034], [8.479727, 7.967727, 23.755095], [7.937338, 10.164915, 18.609863], [8.479013, 7.966175, 26.04441], [-4.0116, 9.549549, 17.585978], [-4.024251, 9.534797, 27.081245]]}}, "notes_on_the_results": {"warnings": ["Whatever its alignment is said to be, the junction has next to no gap, by HSE06's or r²SCAN's edges or at the k-points of the strained stack. Electrons can then cross between the sheets, which the stack's coarse k-mesh counts badly, so the dipole, the barriers and the type of alignment are unreliable."]}, "run_times": ["HSE06 bands of a free sheet in our DFT code, on 12×12 k-points (5 atoms): 28 s on 16 vCPUs (Intel Xeon).", "HSE06 bands of a free sheet with spin–orbit coupling in our DFT code, on 12×12 k-points (5 atoms): 960 s on 16 vCPUs (Intel Xeon).", "r²SCAN bands of a free sheet with spin–orbit coupling in our DFT code, on 24×24 k-points (5 atoms): 79 s on 16 vCPUs (Intel Xeon).", "relaxation in r²SCAN+rVV10, in our DFT code (151 atoms): 100 s on 32 vCPUs (AMD EPYC).", "single point in r²SCAN+rVV10, in our DFT code (151 atoms): 68 s on 32 vCPUs (AMD EPYC).", "single point in r²SCAN+rVV10, in our DFT code, 2 runs (60 to 91 atoms): 68 to 73 s each on 16 vCPUs (AMD EPYC, Intel Xeon)."]}